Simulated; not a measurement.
{"property": "migration barrier of a dopant or an impurity", "host": "W", "host_structure": "bcc", "guest": "O", "defect": "interstitial O", "definition": "The highest point of the lowest path that was found on which the guest can travel without end in at least one direction, counted from the defect's lowest form (a form is a relaxed local minimum). As for diffusion in equilibrium, the path needn't pass through that form, though a guest that starts there has to get out of it first. The guest may take a host atom's site while that atom stays beside it (within 3.3 Å for the lowest form, unless the path has a lower one, and about 4.7 Å on the way). It leaves out the energy to form the defect, and any trapping at others.", "method": "Plane-wave PAW DFT in our DFT code, on the host's r²SCAN lattice, with the supercell fixed and all atoms free. Forms were relaxed from many starts and joined by climbing-image elastic bands, in r²SCAN at 420 eV, in 128 sites with 2×2×2 k-points. In all it took 13 relaxations and 12 bands in r²SCAN. r²SCAN's barrier is from single points on the deciding structures, at 520 eV with 4×4×4 k-points. It has no spin polarisation. There is no zero-point, thermal, spin–orbit or added dispersion term.", "known_errors": "r²SCAN missed 13 measured barriers of H, C, N and O in elemental metals by 0.18 eV on average (at worst 0.60 too high). No compound was checked. The search can miss a lower form or path. A second one, with other random starts and twice the effort, moved 3 of 97 barriers by over 0.1 eV. VASP, on the same structures, came within 0.02 eV of 18 r²SCAN barriers of closed-shell defects in hosts with a gap, on average, and 0.11 at worst.", "migration_barrier_eV": {"r2SCAN": 0.14}, "r2SCAN_barrier_is_for_travel": "in all three dimensions", "directions": {"about": "These are r²SCAN's as relaxed, and those by extent count from form A. Directions and planes are in the conventional cell, and stand for their equivalents, which together may span more dimensions than one path does. All but the lowest had a lighter search, and so are upper bounds.", "r2SCAN_barriers_by_extent_of_travel_eV": {"in all three dimensions": 0.13}}, "path": {"about": "Structures and energies here are r²SCAN's as relaxed, before the final single points, and energies count from form A. A letter stands for all of a form's copies by symmetry, and a hop may be taken either way. Up to five of the lowest forms are listed, with those on the path. Other atoms than those named may lie well off their sites.", "forms": {"A": {"r2SCAN_energy_eV": 0.0, "is": "O between the sites. Nearest to the guest are 4 W at 1.95 Å."}}, "hops": [{"hop": 1, "between": ["A", "A"], "largest_moves": "O by 1.1 Å", "r2SCAN_energies_along_it_eV": [0.0, 0.05, 0.13, 0.05, 0.0], "is_the_highest": true}], "a_sequence_of_hops_that_repeats": [1], "at_the_highest_saddle": "Nearest to the guest are 3 W at 1.92 to 2.01 Å and 2 W at 2.27 Å."}, "r2SCAN_as_relaxed_by_sites_in_the_supercell_eV": {"128": 0.12}, "structures": {"about": "The cells are the host's r²SCAN ones. The atoms are those within 4.5 Å of the guest, in Å from it, as r²SCAN relaxed them. The saddle needn't lie beside the lowest form.", "space_group": "Im-3m (229)", "conventional_cell_ang": [[3.169, 0.0, 0.0], [0.0, 3.169, 0.0], [0.0, 0.0, 3.169]], "supercell_ang": [[0.0, 12.676, 0.0], [12.676, 0.0, 0.0], [0.0, 0.0, -12.676]], "lowest_form": ["O 0.00 0.00 0.00", "W 0.00 1.76 -0.84", "W 0.00 -1.76 -0.84", "W 1.75 0.00 0.86", "W -1.75 0.00 0.86", "W 1.61 0.00 -2.42", "W -1.61 0.00 -2.42", "W 0.00 1.61 2.44", "W 0.00 -1.61 2.44", "W 3.17 1.59 -0.79", "W 3.17 -1.59 -0.79", "W -3.17 1.59 -0.79", "W -3.17 -1.59 -0.79", "W 1.59 3.17 0.81", "W -1.59 3.17 0.81", "W 1.59 -3.17 0.81", "W -1.59 -3.17 0.81", "W 0.00 1.59 -3.96", "W 0.00 -1.59 -3.96", "W 1.59 0.00 3.98", "W -1.59 0.00 3.98", "W 1.60 3.20 -2.39", "W -1.60 3.20 -2.39", "W 1.60 -3.20 -2.39", "W -1.60 -3.20 -2.39", "W 3.20 1.60 2.41", "W -3.20 1.60 2.41", "W 3.20 -1.60 2.41", "W -3.20 -1.60 2.41"], "highest_saddle": ["O 0.00 0.00 0.00", "W -0.28 -1.88 -0.28", "W -0.28 1.88 -0.28", "W 1.42 0.00 1.42", "W -1.83 0.00 1.34", "W 1.34 0.00 -1.83", "W -1.89 0.00 -1.89", "W 2.94 -1.60 -0.24", "W -0.24 -1.60 2.94", "W 2.94 1.60 -0.24", "W -0.24 1.60 2.94", "W 1.35 -3.19 1.35", "W 1.35 3.19 1.35", "W -3.41 -1.59 -0.25", "W -0.25 -1.59 -3.41", "W -3.41 1.59 -0.25", "W -0.25 1.59 -3.41", "W -1.85 -3.20 1.35", "W 1.35 -3.20 -1.85", "W 1.35 3.20 -1.85", "W -1.85 3.20 1.35", "W -1.86 -3.22 -1.86", "W -1.86 3.22 -1.86", "W 2.95 -1.59 2.95", "W 2.95 1.59 2.95"]}, "warnings_in_any_run_including_those_set_aside": {"cutoff_below_recommended": "The cutoff of 420 eV is below the recommended 500 eV."}, "run_times": ["a stretch of the search, which is many r²SCAN relaxations and elastic bands, in our DFT code, 2 runs (129 atoms): 6,209 to 6,449 s each on 32 vCPUs (AMD EPYC).", "r²SCAN single point, at the higher cutoff and on the finer mesh, in our DFT code, 2 runs (129 atoms): 328 to 377 s each on 16 vCPUs (AMD EPYC).", "r²SCAN single point, at the higher cutoff and on the finer mesh, in our DFT code, 2 runs (129 atoms): 450 to 462 s each on 32 vCPUs (AMD EPYC)."]}